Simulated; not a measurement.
{"subject": "Diffusion of one Ag adatom at a B step (with a triangular microfacet) of Rh(111)", "series": ["Adatoms at a B step (with a triangular microfacet) of Rh(111), in which the adatom changes", "Ag adatoms at a B step (with a triangular microfacet) of metals' close-packed faces, in which the substrate's metal changes"], "substrate": "The cell has Rh₉₆ and one adatom, in 10.69 × 12.54 Å at 90°, and is 24.7 Å high. It was cut from the fcc crystal (a = 3.780 Å in PBEsol), with close-packed rows along x, and its lowest 48 atoms are held. The slab is the vicinal (3 3 2) face, whose straight steps have no kinks and lie only five or six rows apart. The clean slab was relaxed in each semilocal method, also from one random shake, which found nothing lower by over 0.02 eV. No other reconstruction was tried, whatever the real face does.", "method": {"PBEsol": "Plane-wave PAW in the DFT code, with a cutoff of 420 eV (the middle of a smooth one), 3 × 3 k-points centred on Γ, Gaussian smearing of 0.15 eV extrapolated to zero, and a dipole correction. Sites and saddles were run without spin, unless a test of each found a lower magnetic state. Each site and saddle is converged to 0.03 eV/Å on DFT's own forces, and each saddle's DFT curvature along its path is negative or nearly zero, unless a doubt says otherwise. Forces had an SCF tolerance of 1e-6 eV an atom, which is looser than the default. Each energy had the default, and the program's search for lower electronic states. In a magnetic slab that search keeps the order of the slab's moments.", "r²SCAN+rVV10": "Converged in the same way at its own lattice constant (+0.2%), with a cutoff of 450 eV. Its points began at PBEsol's, and it had no search of its own for other sites or paths.", "RPBE": "Converged in the same way at its own lattice constant (+1.9%), with a cutoff of 420 eV. Its points began at PBEsol's, and it had no search of its own for other sites or paths.", "search": "The learned potential PET-MAD-S v1.6.0 and then PET-OMAD-S v1.0.0, corrected to this case's 34 PBEsol points, proposed the structures. From 19 unlike places it found 7 sites and traced 5 paths between sites, and 3 exchanges with one surface atom, of which DFT followed the lowest if it came within about 0.6 eV of the hops. Every energy here is DFT's, but which sites a saddle joins, and the stability of each point in other directions, rest on that corrected potential.", "left_out": "The energies have no zero-point or thermal part, and no spin–orbit coupling. The cell is neutral, and the surface has no defects but those named."}, "known_errors": ["Against 5 measured barriers along steps, r²SCAN+rVV10's median error is 35% (0.27 eV), and against 10 measured Ehrlich–Schwoebel barriers it is 0.15 eV (120% of their mean size), with 0.68 eV the worst. PBEsol's are 39% and 136%, and RPBE's 30% and 98%. Always guessing the median measured value would err by 18% and 0.05 eV (44%), so both miss our marks. It was noticed afterwards that one measured descent probably counts from a trap at the step's brink. Counted so, r²SCAN+rVV10's median error falls to 0.10 eV (85%), which still misses. Real steps have kinks, at which descent can be easier. On flat faces, mostly of metals, r²SCAN+rVV10's barriers have a median error of 26% against 87 measurements, which misses our mark of 20%.", "Against 26 measured adsorption energies of metal atoms, nearly all on metals, r²SCAN+rVV10's median error is 26% (0.53 eV; always guessing the measured median gives 15%), and it binds too strongly in 21. That misses our mark of 10%.", "A harder search from other starts, begun on another potential, was made for 7 random cases of this sort (1 slower one had not ended, and may do worse). It changed none of 27 barriers by over 0.03 eV, and 1 more had a value in only one of the searches. Rearranged structures are only met by chance, and it met one over 0.1 eV below the usual search's lowest in none of those cases.", "In 4 random cases at steps, one more layer with a finer k-mesh and more vacuum changed barriers by a mean of 0.02 eV (4% of their mean size) and at most 0.05 eV, and adsorption energies by a mean of 0.01 eV (1% or less of their mean size) and at most 0.01 eV. It changed one case's Ehrlich–Schwoebel barriers by more, from +0.09 to -0.06 eV by a hop, and from -0.07 to -0.16 by exchange. Wider terraces weren't tried. "], "meanings": "An adsorption energy is from the clean slab and the free atom, and is negative where the atom binds. The terrace's hop runs along the step, between the first and second rows behind the edge's own. A barrier for descending counts from the lowest site at the brink, or from the terrace's if the brink has none. An Ehrlich–Schwoebel barrier is the descent's saddle less that of the terrace's hop. In an exchange the adatom takes the place of an atom of the edge, and pushes it out to the step's foot. Exchange on the terrace and along the foot isn't covered, though on some (100) faces it is the terrace's easier move.", "doubts": ["Some of these results are doubtful; see the notes after them."], "energies_eV": {"barrier for hopping on the terrace": {"PBEsol": 0.095, "r²SCAN+rVV10": 0.087, "RPBE": 0.071}, "barrier for hopping along the step's foot": {"PBEsol": 0.46, "r²SCAN+rVV10": 0.42, "RPBE": 0.337}, "barrier for descending by a hop": {"PBEsol": 0.495, "r²SCAN+rVV10": 0.512, "RPBE": 0.366}, "Ehrlich–Schwoebel barrier, by a hop": {"PBEsol": 0.425, "r²SCAN+rVV10": 0.474, "RPBE": 0.309}, "barrier for descending by exchange": {"PBEsol": 0.941, "r²SCAN+rVV10": 0.801, "RPBE": 0.917}, "Ehrlich–Schwoebel barrier, by exchange": {"PBEsol": 0.871, "r²SCAN+rVV10": 0.762, "RPBE": 0.859}, "energy at the step's foot, from the terrace": {"PBEsol": -0.584, "r²SCAN+rVV10": -0.579, "RPBE": -0.371}, "adsorption energy at the step's foot": {"PBEsol": -3.34, "r²SCAN+rVV10": -3.409, "RPBE": -2.316}}, "agreement_between_methods": ["The barrier for hopping along the step's foot spans 0.123 eV among these 3 methods, or 30% of their mean size.", "The adsorption energy at the step's foot spans 1.093 eV among these 3 methods, or 36% of their mean size.", "Of descent by a hop and descent by exchange, descent by a hop is lower in PBEsol, r²SCAN+rVV10 and RPBE.", "They agree on the sign of each energy that more than one of them gives."], "rates_per_second": {"about": "At 25, 100, 250 and 400 °C, for crossing one copy of that saddle from the site that its barrier counts from, by transition-state theory with no tunnelling or recrossing. Every method takes PBEsol's prefactors, which treat the adatom alone, on a held slab, as a quantum harmonic oscillator. The prefactors haven't been checked against measurements, and an error of 0.1 eV in a barrier changes a rate 49-fold at 25 °C and 5.6-fold at 400 °C.", "hopping on the terrace": {"prefactor": "1.3e12, 1.3e12, 1.3e12, 1.3e12 (from vibrations of 1.6, 1.8 and 4.3 THz at the site, and 2.2 and 4.3 THz across the saddle)", "note": "The barrier is under 3 kT from 25 °C in RPBE, and from 100 °C in PBEsol and r²SCAN+rVV10. The motion is then no longer by separate hops, and the rate is only a scale.", "PBEsol": "3.2e10, 6.7e10, 1.6e11, 2.5e11", "r²SCAN+rVV10": "4.3e10, 8.6e10, 1.9e11, 2.9e11", "RPBE": "8.1e10, 1.4e11, 2.7e11, 3.8e11", "fastest_over_slowest": "2.5, 2.1, 1.7, 1.5"}, "hopping along the step's foot": {"prefactor": "1.9e12, 1.9e12, 1.9e12, 1.9e12 (from vibrations of 2.0, 3.1 and 3.9 THz at the site, and 3.5 and 3.8 THz across the saddle)", "PBEsol": "3.1e4, 1.1e6, 6.9e7, 6.7e8", "r²SCAN+rVV10": "1.5e5, 3.9e6, 1.7e8, 1.3e9", "RPBE": "3.7e6, 5.2e7, 1.1e9, 5.6e9", "fastest_over_slowest": "1.2e2, 46, 15, 8.3"}, "descending by a hop": {"prefactor": "1.3e12, 1.3e12, 1.3e12, 1.3e12 (from vibrations of 1.6, 1.7 and 4.3 THz at the site, and 2.2 and 4.0 THz across the saddle)", "PBEsol": "5.6e3, 2.7e5, 2.2e7, 2.6e8", "r²SCAN+rVV10": "2.9e3, 1.6e5, 1.5e7, 1.9e8", "RPBE": "8.5e5, 1.5e7, 3.9e8, 2.4e9", "fastest_over_slowest": "2.9e2, 94, 25, 12"}, "descending by exchange": {"prefactor": "1.3e12, 1.3e12, 1.3e12, 1.3e12 (assumed to be that for hopping on the terrace, so these rates may be tenfold off or more)", "PBEsol": "1.6e-4, 2.5e-1, 1.1e3, 1.2e5", "r²SCAN+rVV10": "3.7e-2, 1.9e1, 2.5e4, 1.3e6", "RPBE": "4.1e-4, 5.3e-1, 1.9e3, 1.7e5", "fastest_over_slowest": "2.3e2, 78, 22, 11"}}, "sites_and_saddles_in_PBEsol": {"terrace site": {"nearest_neighbours_A": "2 Rh at 2.68, 1 Rh at 2.69", "distance_beyond_the_edge's_row_A": -2.97, "height_over_the_edge's_row_A": 2.22, "most_displaced_atom_of_the_slab": "Rh, by 0.03 Å", "adatom's_Bader_charge_e": 0.12, "adatom's_Hirshfeld_moment_muB": 0.0, "change_in_the_work_function_eV": -0.37, "atoms_around_the_adatom_A": "Ag 0.00 0.00 0.00; Rh 1.37 1.10 -2.02; Rh -1.37 1.10 -2.02; Rh 0.00 -1.19 -2.41; Rh 0.00 3.30 -1.66; Rh 2.67 -1.16 -2.40; Rh -2.68 -1.16 -2.40"}, "saddle on the terrace": {"energy_over_the_terrace_site_eV": 0.095, "nearest_neighbours_A": "1 Rh at 2.61, 1 Rh at 2.62", "distance_beyond_the_edge's_row_A": -3.39, "height_over_the_edge's_row_A": 2.25, "most_displaced_atom_of_the_slab": "Rh, by 0.05 Å", "adatom's_Bader_charge_e": 0.13, "adatom's_Hirshfeld_moment_muB": 0.0, "change_in_the_work_function_eV": -0.38, "adatom's_rough_share_of_the_motion_along_the_path": 0.99, "atoms_around_the_adatom_A": "Ag 0.00 0.00 0.00; Rh 0.72 -0.77 -2.39; Rh -0.66 1.56 -2.00; Rh -1.96 -0.73 -2.33; Rh 2.03 1.51 -1.96; Rh 0.70 3.74 -1.62; Rh -0.63 -3.03 -2.76; Rh -3.31 1.52 -1.98; Rh 3.38 -0.73 -2.36"}, "site at the brink": {"energy_over_the_terrace_site_eV": 0.025, "nearest_neighbours_A": "2 Rh at 2.68, 1 Rh at 2.70", "distance_beyond_the_edge's_row_A": -1.5, "height_over_the_edge's_row_A": 2.22, "most_displaced_atom_of_the_slab": "Rh, by 0.03 Å", "adatom's_Bader_charge_e": 0.1, "adatom's_Hirshfeld_moment_muB": 0.0, "change_in_the_work_function_eV": -0.36, "atoms_around_the_adatom_A": "Ag 0.00 0.00 0.00; Rh -1.36 -0.36 -2.28; Rh 1.36 -0.36 -2.28; Rh 0.00 1.90 -1.92; Rh 0.00 -2.60 -2.65; Rh 2.68 1.87 -1.92; Rh -2.68 1.87 -1.92"}, "saddle of the descent by a hop": {"energy_over_the_terrace_site_eV": 0.521, "nearest_neighbours_A": "2 Rh at 2.62", "distance_beyond_the_edge's_row_A": 1.3, "height_over_the_edge's_row_A": 1.84, "most_displaced_atom_of_the_slab": "Rh, by 0.04 Å", "adatom's_Bader_charge_e": 0.08, "adatom's_Hirshfeld_moment_muB": 0.0, "change_in_the_work_function_eV": -0.29, "adatom's_rough_share_of_the_motion_along_the_path": 0.99, "atoms_around_the_adatom_A": "Ag 0.00 0.00 0.00; Rh 1.37 -0.95 -2.02; Rh -1.37 -0.95 -2.02; Rh 0.00 0.30 -3.88; Rh 0.00 -3.16 -2.39; Rh -1.34 2.58 -3.57; Rh 1.34 2.58 -3.57; Rh -4.01 -0.95 -2.04; Rh 4.01 -0.95 -2.04"}, "saddle of the descent by exchange": {"energy_over_the_terrace_site_eV": 0.966, "nearest_neighbours_A": "1 Rh at 2.58, 1 Rh at 2.65, 1 Rh at 2.70, 1 Rh at 2.88, 1 Rh at 2.96", "distance_beyond_the_edge's_row_A": -0.37, "height_over_the_edge's_row_A": 1.28, "most_displaced_atom_of_the_slab": "Rh, by 1.78 Å, with its neighbours 1 Rh at 2.42, 1 Rh at 2.51, 1 Ag at 2.58, 1 Rh at 2.65, 1 Rh at 2.73 Å", "adatom's_Bader_charge_e": 0.0, "adatom's_Hirshfeld_moment_muB": 0.0, "change_in_the_work_function_eV": -0.11, "adatom's_rough_share_of_the_motion_along_the_path": 0.28, "atoms_around_the_adatom_A": "Ag 0.00 0.00 0.00; Rh 0.47 2.32 -1.04; Rh -1.31 -1.69 -1.56; Rh 1.44 -1.67 -1.55; Rh -2.58 0.58 -1.16; Rh 2.63 0.66 -1.19; Rh 0.08 -0.46 -3.48; Rh -1.23 1.83 -3.01; Rh 1.46 1.81 -3.18"}, "site at the step's foot": {"energy_over_the_terrace_site_eV": -0.584, "nearest_neighbours_A": "1 Rh at 2.72, 2 Rh at 2.74, 2 Rh at 2.78", "distance_beyond_the_edge's_row_A": 2.43, "height_over_the_edge's_row_A": 0.13, "most_displaced_atom_of_the_slab": "Rh, by 0.06 Å", "adatom's_Bader_charge_e": 0.08, "adatom's_Hirshfeld_moment_muB": 0.0, "change_in_the_work_function_eV": -0.1, "atoms_around_the_adatom_A": "Ag 0.00 0.00 0.00; Rh 0.00 -1.14 -2.47; Rh 1.35 1.17 -2.08; Rh -1.35 1.17 -2.08; Rh 1.35 -2.37 -0.53; Rh -1.35 -2.37 -0.53; Rh 2.68 -1.11 -2.41; Rh -2.68 -1.11 -2.41; Rh 0.00 3.41 -1.67"}, "saddle along the step's foot": {"energy_over_the_terrace_site_eV": -0.124, "nearest_neighbours_A": "1 Rh at 2.57, 1 Rh at 2.60", "distance_beyond_the_edge's_row_A": 2.51, "height_over_the_edge's_row_A": 0.29, "most_displaced_atom_of_the_slab": "Rh, by 0.09 Å", "adatom's_Bader_charge_e": 0.12, "adatom's_Hirshfeld_moment_muB": 0.0, "change_in_the_work_function_eV": -0.14, "adatom's_rough_share_of_the_motion_along_the_path": 0.98, "atoms_around_the_adatom_A": "Ag 0.00 0.00 0.00; Rh 0.00 1.15 -2.30; Rh 0.00 -2.51 -0.70; Rh 1.33 -1.17 -2.56; Rh -1.34 -1.17 -2.56; Rh 2.67 1.10 -2.24; Rh -2.67 1.10 -2.24; Rh 2.67 -2.43 -0.70; Rh -2.67 -2.43 -0.70; Rh 1.34 3.36 -1.85; Rh -1.34 3.36 -1.85"}}, "clean_surface": {"work_function_eV": {"PBEsol": 5.09, "r²SCAN+rVV10": 5.02, "RPBE": 4.78}, "largest_Hirshfeld_moment_of_an_atom_muB": {"PBEsol": 0.0, "r²SCAN+rVV10": 0.73, "RPBE": 0.0}}, "free_atom": {"moment_muB": {"PBEsol": 1.0, "r²SCAN+rVV10": 1.0, "RPBE": 1.0}}, "notes_on_the_results": {"doubts": ["The clean slab is magnetic in r²SCAN+rVV10 (up to 0.73 μB on an atom), but not in PBEsol and RPBE. That magnetism may be an error of the functional, which its values then carry."]}, "run_times": ["r²SCAN+rVV10 relaxation of a bulk metal in the DFT code (1 atoms): 9 s on 8 vCPUs (AMD EPYC).", "r²SCAN+rVV10 relaxation of a clean slab (96 atoms): 7,066 s on 16 vCPUs (AMD EPYC).", "PBEsol relaxation of a bulk metal in the DFT code (1 atoms): 8 s on 8 vCPUs (AMD EPYC).", "PBEsol relaxation of a clean slab, 2 runs (96 atoms): 196 to 647 s each on 16 vCPUs (AMD EPYC).", "search for sites and paths on the learned potential PET-MAD-S v1.6.0 (97 atoms): 326 s on 8 vCPUs (AMD EPYC).", "PBEsol single points that steer the search in the DFT code, 5 runs (97 atoms): 53 to 713 s each on 16 vCPUs (AMD EPYC, Intel Xeon).", "search for sites and paths on the learned potential PET-OMAD-S v1.0.0, corrected to the DFT points so far, 4 runs (97 atoms): 182 to 320 s each on 8 vCPUs (AMD EPYC).", "PBEsol points that settle a minimum, and its search for lower states, in the DFT code, 3 runs (97 atoms): 458 to 1,595 s each on 16 vCPUs (AMD EPYC, Intel Xeon).", "PBEsol points that settle a saddle, and its search for lower states, in the DFT code, 5 runs (97 atoms): 494 to 1,655 s each on 16 vCPUs (AMD EPYC, Intel Xeon).", "PBEsol single point of a clean slab, with the search for lower states, in the DFT code (96 atoms): 812 s on 16 vCPUs (AMD EPYC).", "PBEsol states of a free atom in the DFT code (1 atoms): 9 s on 8 vCPUs (AMD EPYC).", "PBEsol single points for the adatom's vibrations in the DFT code, 6 runs (97 atoms): 257 to 757 s each on 16 vCPUs (AMD EPYC, Intel Xeon).", "r²SCAN+rVV10 single point of a clean slab, with the search for lower states, in the DFT code (96 atoms): 1,578 s on 16 vCPUs (AMD EPYC).", "r²SCAN+rVV10 states of a free atom in the DFT code (1 atoms): 28 s on 8 vCPUs (AMD EPYC).", "r²SCAN+rVV10 points that settle a minimum, and its search for lower states, in the DFT code, 3 runs (97 atoms): 542 to 2,312 s each on 32 vCPUs (AMD EPYC, Intel Xeon).", "r²SCAN+rVV10 points that settle a saddle, and its search for lower states, in the DFT code, 4 runs (97 atoms): 606 to 892 s each on 32 vCPUs (AMD EPYC, Intel Xeon).", "RPBE relaxation of a bulk metal in the DFT code (1 atoms): 8 s on 8 vCPUs (AMD EPYC).", "RPBE relaxation of a clean slab, 2 runs (96 atoms): 241 to 549 s each on 16 vCPUs (AMD EPYC).", "RPBE single point of a clean slab, with the search for lower states, in the DFT code (96 atoms): 771 s on 16 vCPUs (AMD EPYC).", "RPBE states of a free atom in the DFT code (1 atoms): 10 s on 8 vCPUs (AMD EPYC).", "RPBE points that settle a minimum, and its search for lower states, in the DFT code, 3 runs (97 atoms): 467 to 588 s each on 16 vCPUs (AMD EPYC, Intel Xeon).", "RPBE points that settle a saddle, and its search for lower states, in the DFT code, 4 runs (97 atoms): 501 to 1,117 s each on 16 vCPUs (AMD EPYC, Intel Xeon)."]}